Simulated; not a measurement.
{"material": "amorphous Ta₂Ti₂O₉ on GaN", "family": "amorphous insulators on GaN and silicon carbide", "design": {"channel": "GaN", "host": "Ta", "guest": "Ti", "share": 0.5, "nitrogen": 0}, "what": "one periodic stack of amorphous Ta₂Ti₂O₉ and GaN(0001), with two interfaces", "formula": "Ga120Ta16Ti16H18N120O81", "method": "Quenched from the melt with the learned potential PET-MAD, and partly relaxed in r²SCAN with the channel's inner planes held. The barriers use this stack's line-up, HSE06 edges for the channel, and dielectric-dependent PBE0 edges for the vibrating glass. The channel is two mirrored halves, whose backs are capped with hydrogen and face each other across a gap.", "check_against_measurements": {"summary": "Barriers for holes were compared with 18 photoemission values from three groups, mostly of simple oxides on GaN. A change of insulator within one group's values was 0.63 eV off, against 1.03 eV for predicting no change, but among the metal oxides alone it was hardly better than predicting no change. Barriers for electrons failed the same check (1.6 eV off, no better than no change), and oxynitrides, the interface's own dipole and the other properties are unchecked.", "properties": {"barrier for holes": {"bar": "missed, with an error in a change of 0.63 eV, where 0.5 was allowed and predicting no change gives 1.03", "least_change_taken_as_resolved": "0.65 eV"}}, "failed": {"barrier for electrons": "an error in a change of 1.63 eV, against a bar of 0.50 and 1.60 for predicting no change"}}, "caveats": ["The hybrid's gaps of these glasses can miss those of real films by about 2 eV either way. Silica's is 9.9 eV against a measured 8.9 (Afanas'ev and Stesmans, 2000), and MgO's barriers on GaN are 2.3 eV for holes and 0.1 for electrons, against a measured 1.2 and 2.8 (Supardan and colleagues, 2019)."], "caution": "Some of these results are doubtful; see the notes after them.", "against_photoemission": "This very pair wasn't compared. In the check's Ta₂O₅ on GaN, the insulator's conduction edge over the channel's valence edge is 0.78 eV above one group's measured value, and the barrier for holes is 0.44 eV above one group's measured value. In the check's TiO₂ on GaN, the insulator's conduction edge over the channel's valence edge is 0.53 eV above one group's measured value, and the barrier for holes is 0.34 eV above one group's measured value. This design may miss by another amount.", "quench_ps": 13.8, "barriers_ev": {"electrons": 1.159, "holes": 0.838}, "r2scan_gap_at_one_k_point_ev": 2.323, "largest_force_left_ev_angstrom": 0.123, "structure_from_learned_potential": {"lattice_angstrom": [[9.567, 5.524, 0.0], [-9.567, 5.524, 0.0], [0.0, 0.0, 46.47]], "sites_fractional": [["Ga", 0.0042, 0.5066, 0.6053], ["Ga", 0.168, 0.8372, 0.6031], ["Ga", 0.9979, 0.0008, 0.603], ["Ga", 0.1657, 0.3353, 0.6023], ["Ga", 0.3375, 0.671, 0.6018], ["Ga", 0.3322, 0.1706, 0.6032], ["Ga", 0.4976, 0.5008, 0.6035], ["Ga", 0.6707, 0.837, 0.6048], ["Ga", 0.4974, 0.0004, 0.6047], ["Ga", 0.6663, 0.3338, 0.6044], ["Ga", 0.8292, 0.6634, 0.6043], ["Ga", 0.837, 0.1721, 0.603], ["N", 0.1705, 0.6716, 0.5898], ["N", 0.3332, 0.0045, 0.5898], ["N", 0.1662, 0.1677, 0.5894], ["N", 0.3333, 0.5016, 0.5894], ["N", 0.505, 0.8389, 0.5902], ["N", 0.4995, 0.3347, 0.5899], ["N", 0.6644, 0.6673, 0.5903], ["N", 0.8326, 0.0026, 0.5893], ["N", 0.6655, 0.167, 0.5911], ["N", 0.8347, 0.4993, 0.5905], ["N", 0.9966, 0.8314, 0.5907], ["N", 0.0034, 0.3422, 0.5894], ["Ga", 0.1667, 0.6668, 0.5479], ["Ga", 0.3336, 0.0007, 0.5479], ["Ga", 0.1668, 0.1666, 0.5476], ["Ga", 0.3336, 0.5, 0.5476], ["Ga", 0.5017, 0.8349, 0.5481], ["Ga", 0.5, 0.3334, 0.548], ["Ga", 0.6664, 0.6669, 0.5482], ["Ga", 0.8329, 0.0001, 0.5478], ["Ga", 0.6663, 0.1666, 0.5485], ["Ga", 0.8338, 0.4997, 0.5484], ["Ga", 0.9992, 0.8328, 0.5483], ["Ga", 0.0005, 0.3351, 0.5478], ["N", 0.0, 0.5, 0.5341], ["N", 0.1667, 0.8333, 0.5341], ["N", 0.0, 0.0, 0.5341], ["N", 0.1667, 0.3333, 0.5341], ["N", 0.3333, 0.6667, 0.5341], ["N", 0.3333, 0.1667, 0.5341], ["N", 0.5, 0.5, 0.5341], ["N", 0.6667, 0.8333, 0.5341], ["N", 0.5, 0.0, 0.5341], ["N", 0.6667, 0.3333, 0.5341], ["N", 0.8333, 0.6667, 0.5341], ["N", 0.8333, 0.1667, 0.5341], ["Ga", 0.0, 0.5, 0.492], ["Ga", 0.1667, 0.8333, 0.492], ["Ga", 0.0, 0.0, 0.492], ["Ga", 0.1667, 0.3333, 0.492], ["Ga", 0.3333, 0.6667, 0.492], ["Ga", 0.3333, 0.1667, 0.492], ["Ga", 0.5, 0.5, 0.492], ["Ga", 0.6667, 0.8333, 0.492], ["Ga", 0.5, 0.0, 0.492], ["Ga", 0.6667, 0.3333, 0.492], ["Ga", 0.8333, 0.6667, 0.492], ["Ga", 0.8333, 0.1667, 0.492], ["N", 0.1667, 0.6667, 0.4782], ["N", 0.3333, 1.0, 0.4782], ["N", 0.1667, 0.1667, 0.4782], ["N", 0.3333, 0.5, 0.4782], ["N", 0.5, 0.8333, 0.4782], ["N", 0.5, 0.3333, 0.4782], ["N", 0.6667, 0.6667, 0.4782], ["N", 0.8333, 1.0, 0.4782], ["N", 0.6667, 0.1667, 0.4782], ["N", 0.8333, 0.5, 0.4782], ["N", 0.0, 0.8333, 0.4782], ["N", 1.0, 0.3333, 0.4782], ["Ga", 0.1667, 0.6667, 0.4361], ["Ga", 0.3333, 1.0, 0.4361], ["Ga", 0.1667, 0.1667, 0.4361], ["Ga", 0.3333, 0.5, 0.4361], ["Ga", 0.5, 0.8333, 0.4361], ["Ga", 0.5, 0.3333, 0.4361], ["Ga", 0.6667, 0.6667, 0.4361], ["Ga", 0.8333, 1.0, 0.4361], ["Ga", 0.6667, 0.1667, 0.4361], ["Ga", 0.8333, 0.5, 0.4361], ["Ga", 0.0, 0.8333, 0.4361], ["Ga", 1.0, 0.3333, 0.4361], ["N", 0.0, 0.5, 0.4223], ["N", 0.1667, 0.8333, 0.4223], ["N", 0.0, 0.0, 0.4223], ["N", 0.1667, 0.3333, 0.4223], ["N", 0.3333, 0.6667, 0.4223], ["N", 0.3333, 0.1667, 0.4223], ["N", 0.5, 0.5, 0.4223], ["N", 0.6667, 0.8333, 0.4223], ["N", 0.5, 0.0, 0.4223], ["N", 0.6667, 0.3333, 0.4223], ["N", 0.8333, 0.6667, 0.4223], ["N", 0.8333, 0.1667, 0.4223], ["Ga", 0.0, 0.5, 0.3802], ["Ga", 0.1667, 0.8333, 0.3802], ["Ga", 0.0, 0.0, 0.3802], ["Ga", 0.1667, 0.3333, 0.3802], ["Ga", 0.3333, 0.6667, 0.3802], ["Ga", 0.3333, 0.1667, 0.3802], ["Ga", 0.5, 0.5, 0.3802], ["Ga", 0.6667, 0.8333, 0.3802], ["Ga", 0.5, 0.0, 0.3802], ["Ga", 0.6667, 0.3333, 0.3802], ["Ga", 0.8333, 0.6667, 0.3802], ["Ga", 0.8333, 0.1667, 0.3802], ["N", 0.1667, 0.6667, 0.3664], ["N", 0.3333, 1.0, 0.3664], ["N", 0.1667, 0.1667, 0.3664], ["N", 0.3333, 0.5, 0.3664], ["N", 0.5, 0.8333, 0.3664], ["N", 0.5, 0.3333, 0.3664], ["N", 0.6667, 0.6667, 0.3664], ["N", 0.8333, 1.0, 0.3664], ["N", 0.6667, 0.1667, 0.3664], ["N", 0.8333, 0.5, 0.3664], ["N", 0.0, 0.8333, 0.3664], ["N", 1.0, 0.3333, 0.3664], ["H", 0.3333, 1.0, 0.3445], ["H", 0.1667, 0.1667, 0.3445], ["H", 0.3333, 0.5, 0.3445], ["H", 0.5, 0.8333, 0.3445], ["H", 0.6667, 0.6667, 0.3445], ["H", 0.6667, 0.1667, 0.3445], ["H", 0.8333, 0.5, 0.3445], ["H", 0.0, 0.8333, 0.3445], ["H", 1.0, 0.3333, 0.3445], ["Ga", 0.0043, 0.4985, 0.9997], ["Ga", 0.1681, 0.8339, 0.9972], ["Ga", 0.0009, 0.9998, 0.0005], ["Ga", 0.1637, 0.3293, 0.0008], ["Ga", 0.3362, 0.6693, 0.0024], ["Ga", 0.3334, 0.1709, 0.9993], ["Ga", 0.4998, 0.5016, 0.0045], ["Ga", 0.6646, 0.8317, 0.001], ["Ga", 0.5025, 0.9995, 0.0013], ["Ga", 0.6662, 0.3332, 0.0004], ["Ga", 0.8308, 0.6659, 0.9999], ["Ga", 0.8329, 0.1658, 0.9971], ["N", 0.1676, 0.6697, 0.0134], ["N", 0.3334, 0.0023, 0.0119], ["N", 0.1673, 0.1659, 0.0145], ["N", 0.3293, 0.4983, 0.0147], ["N", 0.5006, 0.8327, 0.0157], ["N", 0.4995, 0.3322, 0.015], ["N", 0.6678, 0.6684, 0.0157], ["N", 0.833, 1.0, 0.0126], ["N", 0.6694, 0.1682, 0.0132], ["N", 0.8366, 0.5003, 0.0124], ["N", 0.0014, 0.8322, 0.0126], ["N", 0.9968, 0.3291, 0.0137], ["Ga", 0.1664, 0.6675, 0.0556], ["Ga", 0.3329, 0.0002, 0.055], ["Ga", 0.1673, 0.1669, 0.0561], ["Ga", 0.3321, 0.4995, 0.0566], ["Ga", 0.5004, 0.8331, 0.0568], ["Ga", 0.4997, 0.3322, 0.0565], ["Ga", 0.6676, 0.6677, 0.0568], ["Ga", 0.8334, 0.0007, 0.0553], ["Ga", 0.668, 0.1671, 0.0554], ["Ga", 0.834, 0.5001, 0.0553], ["Ga", 0.0007, 0.8332, 0.0552], ["Ga", 0.999, 0.3322, 0.0555], ["N", 0.0, 0.5, 0.0697], ["N", 0.1667, 0.8333, 0.0697], ["N", 0.0, 0.0, 0.0697], ["N", 0.1667, 0.3333, 0.0697], ["N", 0.3333, 0.6667, 0.0697], ["N", 0.3333, 0.1667, 0.0697], ["N", 0.5, 0.5, 0.0697], ["N", 0.6667, 0.8333, 0.0697], ["N", 0.5, 0.0, 0.0697], ["N", 0.6667, 0.3333, 0.0697], ["N", 0.8333, 0.6667, 0.0697], ["N", 0.8333, 0.1667, 0.0697], ["Ga", 0.0, 0.5, 0.1118], ["Ga", 0.1667, 0.8333, 0.1118], ["Ga", 0.0, 0.0, 0.1118], ["Ga", 0.1667, 0.3333, 0.1118], ["Ga", 0.3333, 0.6667, 0.1118], ["Ga", 0.3333, 0.1667, 0.1118], ["Ga", 0.5, 0.5, 0.1118], ["Ga", 0.6667, 0.8333, 0.1118], ["Ga", 0.5, 0.0, 0.1118], ["Ga", 0.6667, 0.3333, 0.1118], ["Ga", 0.8333, 0.6667, 0.1118], ["Ga", 0.8333, 0.1667, 0.1118], ["N", 0.1667, 0.6667, 0.1256], ["N", 0.3333, 1.0, 0.1256], ["N", 0.1667, 0.1667, 0.1256], ["N", 0.3333, 0.5, 0.1256], ["N", 0.5, 0.8333, 0.1256], ["N", 0.5, 0.3333, 0.1256], ["N", 0.6667, 0.6667, 0.1256], ["N", 0.8333, 1.0, 0.1256], ["N", 0.6667, 0.1667, 0.1256], ["N", 0.8333, 0.5, 0.1256], ["N", 0.0, 0.8333, 0.1256], ["N", 1.0, 0.3333, 0.1256], ["Ga", 0.1667, 0.6667, 0.1677], ["Ga", 0.3333, 1.0, 0.1677], ["Ga", 0.1667, 0.1667, 0.1677], ["Ga", 0.3333, 0.5, 0.1677], ["Ga", 0.5, 0.8333, 0.1677], ["Ga", 0.5, 0.3333, 0.1677], ["Ga", 0.6667, 0.6667, 0.1677], ["Ga", 0.8333, 1.0, 0.1677], ["Ga", 0.6667, 0.1667, 0.1677], ["Ga", 0.8333, 0.5, 0.1677], ["Ga", 0.0, 0.8333, 0.1677], ["Ga", 1.0, 0.3333, 0.1677], ["N", 0.0, 0.5, 0.1814], ["N", 0.1667, 0.8333, 0.1814], ["N", 0.0, 0.0, 0.1814], ["N", 0.1667, 0.3333, 0.1814], ["N", 0.3333, 0.6667, 0.1814], ["N", 0.3333, 0.1667, 0.1814], ["N", 0.5, 0.5, 0.1814], ["N", 0.6667, 0.8333, 0.1814], ["N", 0.5, 0.0, 0.1814], ["N", 0.6667, 0.3333, 0.1814], ["N", 0.8333, 0.6667, 0.1814], ["N", 0.8333, 0.1667, 0.1814], ["Ga", 0.0, 0.5, 0.2236], ["Ga", 0.1667, 0.8333, 0.2236], ["Ga", 0.0, 0.0, 0.2236], ["Ga", 0.1667, 0.3333, 0.2236], ["Ga", 0.3333, 0.6667, 0.2236], ["Ga", 0.3333, 0.1667, 0.2236], ["Ga", 0.5, 0.5, 0.2236], ["Ga", 0.6667, 0.8333, 0.2236], ["Ga", 0.5, 0.0, 0.2236], ["Ga", 0.6667, 0.3333, 0.2236], ["Ga", 0.8333, 0.6667, 0.2236], ["Ga", 0.8333, 0.1667, 0.2236], ["N", 0.1667, 0.6667, 0.2373], ["N", 0.3333, 1.0, 0.2373], ["N", 0.1667, 0.1667, 0.2373], ["N", 0.3333, 0.5, 0.2373], ["N", 0.5, 0.8333, 0.2373], ["N", 0.5, 0.3333, 0.2373], ["N", 0.6667, 0.6667, 0.2373], ["N", 0.8333, 1.0, 0.2373], ["N", 0.6667, 0.1667, 0.2373], ["N", 0.8333, 0.5, 0.2373], ["N", 0.0, 0.8333, 0.2373], ["N", 1.0, 0.3333, 0.2373], ["H", 0.3333, 1.0, 0.2593], ["H", 0.1667, 0.1667, 0.2593], ["H", 0.3333, 0.5, 0.2593], ["H", 0.5, 0.8333, 0.2593], ["H", 0.6667, 0.6667, 0.2593], ["H", 0.6667, 0.1667, 0.2593], ["H", 0.8333, 0.5, 0.2593], ["H", 0.0, 0.8333, 0.2593], ["H", 1.0, 0.3333, 0.2593], ["O", 0.3723, 0.6776, 0.6408], ["Ti", 0.7955, 0.1612, 0.8257], ["O", 0.8414, 0.0429, 0.687], ["Ti", 0.8288, 0.6719, 0.7144], ["O", 0.9723, 0.6652, 0.6972], ["Ta", 0.3072, 0.3398, 0.6716], ["O", 0.5572, 0.9276, 0.7722], ["O", 0.3238, 0.6741, 0.7806], ["O", 0.2847, 0.4181, 0.9142], ["O", 0.5753, 0.4876, 0.9146], ["O", 0.5555, 0.8128, 0.6944], ["O", 0.8821, 0.2055, 0.6408], ["Ti", 0.2648, 0.8915, 0.836], ["O", 0.6252, 0.1347, 0.8154], ["O", 0.4586, 0.9905, 0.6438], ["O", 0.2059, 0.8008, 0.8714], ["Ti", 0.4796, 0.2575, 0.849], ["Ti", 0.7347, 0.8554, 0.6811], ["O", 0.7679, 0.765, 0.9098], ["O", 0.1868, 0.9616, 0.6917], ["O", 0.1758, 0.8345, 0.9571], ["O", 0.0918, 0.376, 0.783], ["O", 0.6724, 0.9832, 0.9136], ["O", 0.0298, 0.6301, 0.7752], ["O", 0.8136, 0.6939, 0.8098], ["O", 0.7195, 0.4536, 0.7023], ["O", 0.8651, 0.3483, 0.8298], ["O", 0.8365, 0.5466, 0.8683], ["Ta", 0.8566, 0.7171, 0.8821], ["O", 0.407, 0.3509, 0.8688], ["O", 0.6451, 0.3423, 0.6436], ["O", 0.9635, 0.1233, 0.8258], ["O", 0.5108, 0.3594, 0.7508], ["O", 0.0369, 0.0313, 0.9614], ["O", 0.8394, 0.3288, 0.912], ["Ta", 0.4354, 0.5159, 0.8887], ["O", 0.1474, 0.1914, 0.69], ["O", 0.9443, 0.9455, 0.789], ["O", 0.1748, 0.8547, 0.643], ["O", 0.6949, 0.836, 0.6439], ["O", 0.9047, 0.867, 0.7065], ["Ta", 0.1961, 0.8671, 0.9178], ["O", 0.3288, 0.1737, 0.6453], ["O", 0.9233, 0.8646, 0.8565], ["O", 0.5443, 0.3835, 0.817], ["O", 0.7969, 0.6695, 0.9615], ["O", 0.1964, 0.6197, 0.9114], ["Ti", 0.508, 0.3604, 0.9451], ["O", 0.2111, 0.2134, 0.7889], ["Ti", 0.9798, 0.1485, 0.6615], ["Ti", 0.5004, 0.8076, 0.8012], ["Ti", 0.3596, 0.2161, 0.7694], ["O", 0.4263, 0.1017, 0.7797], ["O", 0.5251, 0.6433, 0.804], ["O", 0.6554, 0.224, 0.7441], ["O", 0.2055, 0.0387, 0.9155], ["O", 0.4053, 0.8576, 0.8253], ["O", 0.2748, 0.1441, 0.7358], ["Ta", 0.8395, 0.1607, 0.9171], ["O", 0.9937, 0.0196, 0.6418], ["O", 0.0125, 0.1666, 0.9136], ["O", 0.8254, 0.6697, 0.7528], ["O", 0.0194, 0.1182, 0.7436], ["Ta", 0.0201, 0.1726, 0.7818], ["O", 0.6328, 0.6205, 0.8607], ["O", 0.3809, 0.8871, 0.9149], ["O", 0.4806, 0.4759, 0.6439], ["O", 0.6257, 0.2834, 0.8691], ["O", 0.0531, 0.4944, 0.9617], ["Ta", 0.3831, 0.6854, 0.6796], ["O", 0.6387, 0.805, 0.9613], ["Ta", 0.6289, 0.5792, 0.8215], ["O", 0.1759, 0.3242, 0.642], ["O", 0.5014, 0.6843, 0.9148], ["Ta", 0.6465, 0.4849, 0.6654], ["Ta", 0.8334, 0.3652, 0.8703], ["O", 0.5106, 0.5053, 0.9648], ["Ti", 0.5973, 0.1091, 0.7764], ["O", 0.6339, 0.3314, 0.9612], ["Ta", 0.2045, 0.5118, 0.9412], ["Ti", 0.1929, 0.6143, 0.8693], ["Ti", 0.662, 0.6693, 0.9409], ["Ta", 0.1418, 0.5634, 0.7911], ["O", 0.6803, 0.6567, 0.6911], ["O", 0.8343, 0.1634, 0.9573], ["O", 0.6951, 0.9075, 0.823], ["Ti", 0.5743, 0.2962, 0.7214], ["O", 0.4656, 0.356, 0.6904], ["O", 0.1545, 0.6161, 0.8288], ["O", 0.3436, 0.5846, 0.865], ["O", 0.034, 0.5585, 0.6441], ["O", 0.3171, 0.4984, 0.6908], ["O", 0.5195, 0.9672, 0.9638], ["Ta", 0.0947, 0.0205, 0.7197], ["Ti", 0.0912, 0.7017, 0.6681], ["O", 0.0045, 0.7521, 0.9066], ["O", 0.4762, 0.1329, 0.696], ["Ti", 0.8684, 0.9324, 0.8249], ["O", 0.3445, 0.0746, 0.8448], ["O", 0.1214, 0.8486, 0.8104], ["Ti", 0.1458, 0.157, 0.9373], ["O", 0.806, 0.1702, 0.8698], ["O", 0.8324, 0.1549, 0.7852], ["O", 0.081, 0.8923, 0.7494], ["O", 0.1664, 0.3269, 0.9606], ["O", 0.336, 0.2132, 0.9589], ["Ta", 0.514, 0.8549, 0.9336], ["O", 0.3472, 0.664, 0.9617], ["Ta", 0.9797, 0.7781, 0.7803], ["O", 0.0372, 0.4563, 0.8731], ["O", 0.2525, 0.7361, 0.689], ["O", 0.7917, 0.6252, 0.643], ["Ta", 0.3501, 0.0388, 0.6672]]}, "structure_after_r2scan": {"lattice_angstrom": [[9.567, 5.524, 0.0], [-9.567, 5.524, 0.0], [0.0, 0.0, 46.47]], "sites_fractional": [["Ga", 0.0047, 0.505, 0.6051], ["Ga", 0.1683, 0.8354, 0.603], ["Ga", 0.9983, 0.999, 0.6032], ["Ga", 0.1659, 0.333, 0.6028], ["Ga", 0.3383, 0.6691, 0.602], ["Ga", 0.3328, 0.1686, 0.6034], ["Ga", 0.4976, 0.4988, 0.6036], ["Ga", 0.6709, 0.835, 0.605], ["Ga", 0.4981, 0.9986, 0.6045], ["Ga", 0.667, 0.3324, 0.604], ["Ga", 0.8289, 0.6613, 0.6043], ["Ga", 0.8375, 0.1702, 0.6032], ["N", 0.1716, 0.6705, 0.5899], ["N", 0.3337, 0.0031, 0.5897], ["N", 0.1666, 0.166, 0.5895], ["N", 0.3333, 0.4995, 0.5896], ["N", 0.5054, 0.8371, 0.5902], ["N", 0.4997, 0.3332, 0.5899], ["N", 0.6643, 0.6654, 0.5903], ["N", 0.8333, 0.001, 0.5894], ["N", 0.6663, 0.1654, 0.591], ["N", 0.8354, 0.498, 0.5903], ["N", 0.9969, 0.8298, 0.5908], ["N", 0.004, 0.3403, 0.5896], ["Ga", 0.1669, 0.6667, 0.5479], ["Ga", 0.3336, 0.0007, 0.5479], ["Ga", 0.1668, 0.1665, 0.5478], ["Ga", 0.3335, 0.4997, 0.5477], ["Ga", 0.5017, 0.8346, 0.5482], ["Ga", 0.5, 0.3333, 0.548], ["Ga", 0.6663, 0.6668, 0.5483], ["Ga", 0.8329, 0.9999, 0.548], ["Ga", 0.6665, 0.1664, 0.5485], ["Ga", 0.8339, 0.4997, 0.5483], ["Ga", 0.9991, 0.8326, 0.5483], ["Ga", 0.0007, 0.335, 0.548], ["N", 0.0, 0.5, 0.5341], ["N", 0.1667, 0.8333, 0.5341], ["N", 0.0, 0.0, 0.5341], ["N", 0.1667, 0.3333, 0.5341], ["N", 0.3333, 0.6667, 0.5341], ["N", 0.3333, 0.1667, 0.5341], ["N", 0.5, 0.5, 0.5341], ["N", 0.6667, 0.8333, 0.5341], ["N", 0.5, 0.0, 0.5341], ["N", 0.6667, 0.3333, 0.5341], ["N", 0.8333, 0.6667, 0.5341], ["N", 0.8333, 0.1667, 0.5341], ["Ga", 0.0, 0.5, 0.492], ["Ga", 0.1667, 0.8333, 0.492], ["Ga", 0.0, 0.0, 0.492], ["Ga", 0.1667, 0.3333, 0.492], ["Ga", 0.3333, 0.6667, 0.492], ["Ga", 0.3333, 0.1667, 0.492], ["Ga", 0.5, 0.5, 0.492], ["Ga", 0.6667, 0.8333, 0.492], ["Ga", 0.5, 0.0, 0.492], ["Ga", 0.6667, 0.3333, 0.492], ["Ga", 0.8333, 0.6667, 0.492], ["Ga", 0.8333, 0.1667, 0.492], ["N", 0.1667, 0.6667, 0.4782], ["N", 0.3333, 1.0, 0.4782], ["N", 0.1667, 0.1667, 0.4782], ["N", 0.3333, 0.5, 0.4782], ["N", 0.5, 0.8333, 0.4782], ["N", 0.5, 0.3333, 0.4782], ["N", 0.6667, 0.6667, 0.4782], ["N", 0.8333, 1.0, 0.4782], ["N", 0.6667, 0.1667, 0.4782], ["N", 0.8333, 0.5, 0.4782], ["N", 0.0, 0.8333, 0.4782], ["N", 1.0, 0.3333, 0.4782], ["Ga", 0.1667, 0.6667, 0.4361], ["Ga", 0.3333, 1.0, 0.4361], ["Ga", 0.1667, 0.1667, 0.4361], ["Ga", 0.3333, 0.5, 0.4361], ["Ga", 0.5, 0.8333, 0.4361], ["Ga", 0.5, 0.3333, 0.4361], ["Ga", 0.6667, 0.6667, 0.4361], ["Ga", 0.8333, 1.0, 0.4361], ["Ga", 0.6667, 0.1667, 0.4361], ["Ga", 0.8333, 0.5, 0.4361], ["Ga", 0.0, 0.8333, 0.4361], ["Ga", 1.0, 0.3333, 0.4361], ["N", 0.0, 0.5, 0.4223], ["N", 0.1667, 0.8333, 0.4223], ["N", 0.0, 0.0, 0.4223], ["N", 0.1667, 0.3333, 0.4223], ["N", 0.3333, 0.6667, 0.4223], ["N", 0.3333, 0.1667, 0.4223], ["N", 0.5, 0.5, 0.4223], ["N", 0.6667, 0.8333, 0.4223], ["N", 0.5, 0.0, 0.4223], ["N", 0.6667, 0.3333, 0.4223], ["N", 0.8333, 0.6667, 0.4223], ["N", 0.8333, 0.1667, 0.4223], ["Ga", 0.0, 0.5, 0.3802], ["Ga", 0.1667, 0.8333, 0.3802], ["Ga", 0.0, 0.0, 0.3802], ["Ga", 0.1667, 0.3333, 0.3802], ["Ga", 0.3333, 0.6667, 0.3802], ["Ga", 0.3333, 0.1667, 0.3802], ["Ga", 0.5, 0.5, 0.3802], ["Ga", 0.6667, 0.8333, 0.3802], ["Ga", 0.5, 0.0, 0.3802], ["Ga", 0.6667, 0.3333, 0.3802], ["Ga", 0.8333, 0.6667, 0.3802], ["Ga", 0.8333, 0.1667, 0.3802], ["N", 0.1667, 0.6667, 0.3664], ["N", 0.3333, 1.0, 0.3664], ["N", 0.1667, 0.1667, 0.3664], ["N", 0.3333, 0.5, 0.3664], ["N", 0.5, 0.8333, 0.3664], ["N", 0.5, 0.3333, 0.3664], ["N", 0.6667, 0.6667, 0.3664], ["N", 0.8333, 1.0, 0.3664], ["N", 0.6667, 0.1667, 0.3664], ["N", 0.8333, 0.5, 0.3664], ["N", 0.0, 0.8333, 0.3664], ["N", 1.0, 0.3333, 0.3664], ["H", 0.3333, 1.0, 0.3445], ["H", 0.1667, 0.1667, 0.3445], ["H", 0.3333, 0.5, 0.3445], ["H", 0.5, 0.8333, 0.3445], ["H", 0.6667, 0.6667, 0.3445], ["H", 0.6667, 0.1667, 0.3445], ["H", 0.8333, 0.5, 0.3445], ["H", 0.0, 0.8333, 0.3445], ["H", 1.0, 0.3333, 0.3445], ["Ga", 0.0038, 0.4975, 0.9994], ["Ga", 0.1665, 0.8333, 0.9972], ["Ga", 0.0005, 0.9998, 0.0001], ["Ga", 0.1625, 0.3281, 0.0012], ["Ga", 0.3351, 0.6688, 0.0022], ["Ga", 0.3324, 0.1704, 0.9991], ["Ga", 0.4991, 0.5011, 0.0041], ["Ga", 0.6636, 0.831, 0.0007], ["Ga", 0.5012, 0.9984, 0.0009], ["Ga", 0.6651, 0.3325, 0.0001], ["Ga", 0.8302, 0.6656, 0.9997], ["Ga", 0.8318, 0.1648, 0.997], ["N", 0.1668, 0.6693, 0.0133], ["N", 0.3325, 0.0016, 0.0118], ["N", 0.1667, 0.1649, 0.0146], ["N", 0.3289, 0.498, 0.0147], ["N", 0.5, 0.8323, 0.0155], ["N", 0.4988, 0.3319, 0.0149], ["N", 0.6671, 0.6679, 0.0155], ["N", 0.8323, 0.9992, 0.0125], ["N", 0.6682, 0.1672, 0.013], ["N", 0.836, 0.4997, 0.0122], ["N", 0.0004, 0.832, 0.0125], ["N", 0.9956, 0.3281, 0.0138], ["Ga", 0.1663, 0.6675, 0.0555], ["Ga", 0.3327, 0.0002, 0.0549], ["Ga", 0.1671, 0.1666, 0.0561], ["Ga", 0.3322, 0.4995, 0.0565], ["Ga", 0.5004, 0.8332, 0.0567], ["Ga", 0.4996, 0.3322, 0.0563], ["Ga", 0.6674, 0.6677, 0.0566], ["Ga", 0.8333, 0.0006, 0.0551], ["Ga", 0.6677, 0.167, 0.0553], ["Ga", 0.8339, 0.5001, 0.0551], ["Ga", 0.0004, 0.8332, 0.0551], ["Ga", 0.9987, 0.3321, 0.0556], ["N", 0.0, 0.5, 0.0697], ["N", 0.1667, 0.8333, 0.0697], ["N", 0.0, 0.0, 0.0697], ["N", 0.1667, 0.3333, 0.0697], ["N", 0.3333, 0.6667, 0.0697], ["N", 0.3333, 0.1667, 0.0697], ["N", 0.5, 0.5, 0.0697], ["N", 0.6667, 0.8333, 0.0697], ["N", 0.5, 0.0, 0.0697], ["N", 0.6667, 0.3333, 0.0697], ["N", 0.8333, 0.6667, 0.0697], ["N", 0.8333, 0.1667, 0.0697], ["Ga", 0.0, 0.5, 0.1118], ["Ga", 0.1667, 0.8333, 0.1118], ["Ga", 0.0, 0.0, 0.1118], ["Ga", 0.1667, 0.3333, 0.1118], ["Ga", 0.3333, 0.6667, 0.1118], ["Ga", 0.3333, 0.1667, 0.1118], ["Ga", 0.5, 0.5, 0.1118], ["Ga", 0.6667, 0.8333, 0.1118], ["Ga", 0.5, 0.0, 0.1118], ["Ga", 0.6667, 0.3333, 0.1118], ["Ga", 0.8333, 0.6667, 0.1118], ["Ga", 0.8333, 0.1667, 0.1118], ["N", 0.1667, 0.6667, 0.1256], ["N", 0.3333, 1.0, 0.1256], ["N", 0.1667, 0.1667, 0.1256], ["N", 0.3333, 0.5, 0.1256], ["N", 0.5, 0.8333, 0.1256], ["N", 0.5, 0.3333, 0.1256], ["N", 0.6667, 0.6667, 0.1256], ["N", 0.8333, 1.0, 0.1256], ["N", 0.6667, 0.1667, 0.1256], ["N", 0.8333, 0.5, 0.1256], ["N", 0.0, 0.8333, 0.1256], ["N", 1.0, 0.3333, 0.1256], ["Ga", 0.1667, 0.6667, 0.1677], ["Ga", 0.3333, 1.0, 0.1677], ["Ga", 0.1667, 0.1667, 0.1677], ["Ga", 0.3333, 0.5, 0.1677], ["Ga", 0.5, 0.8333, 0.1677], ["Ga", 0.5, 0.3333, 0.1677], ["Ga", 0.6667, 0.6667, 0.1677], ["Ga", 0.8333, 1.0, 0.1677], ["Ga", 0.6667, 0.1667, 0.1677], ["Ga", 0.8333, 0.5, 0.1677], ["Ga", 0.0, 0.8333, 0.1677], ["Ga", 1.0, 0.3333, 0.1677], ["N", 0.0, 0.5, 0.1814], ["N", 0.1667, 0.8333, 0.1814], ["N", 0.0, 0.0, 0.1814], ["N", 0.1667, 0.3333, 0.1814], ["N", 0.3333, 0.6667, 0.1814], ["N", 0.3333, 0.1667, 0.1814], ["N", 0.5, 0.5, 0.1814], ["N", 0.6667, 0.8333, 0.1814], ["N", 0.5, 0.0, 0.1814], ["N", 0.6667, 0.3333, 0.1814], ["N", 0.8333, 0.6667, 0.1814], ["N", 0.8333, 0.1667, 0.1814], ["Ga", 0.0, 0.5, 0.2236], ["Ga", 0.1667, 0.8333, 0.2236], ["Ga", 0.0, 0.0, 0.2236], ["Ga", 0.1667, 0.3333, 0.2236], ["Ga", 0.3333, 0.6667, 0.2236], ["Ga", 0.3333, 0.1667, 0.2236], ["Ga", 0.5, 0.5, 0.2236], ["Ga", 0.6667, 0.8333, 0.2236], ["Ga", 0.5, 0.0, 0.2236], ["Ga", 0.6667, 0.3333, 0.2236], ["Ga", 0.8333, 0.6667, 0.2236], ["Ga", 0.8333, 0.1667, 0.2236], ["N", 0.1667, 0.6667, 0.2373], ["N", 0.3333, 1.0, 0.2373], ["N", 0.1667, 0.1667, 0.2373], ["N", 0.3333, 0.5, 0.2373], ["N", 0.5, 0.8333, 0.2373], ["N", 0.5, 0.3333, 0.2373], ["N", 0.6667, 0.6667, 0.2373], ["N", 0.8333, 1.0, 0.2373], ["N", 0.6667, 0.1667, 0.2373], ["N", 0.8333, 0.5, 0.2373], ["N", 0.0, 0.8333, 0.2373], ["N", 1.0, 0.3333, 0.2373], ["H", 0.3333, 1.0, 0.2593], ["H", 0.1667, 0.1667, 0.2593], ["H", 0.3333, 0.5, 0.2593], ["H", 0.5, 0.8333, 0.2593], ["H", 0.6667, 0.6667, 0.2593], ["H", 0.6667, 0.1667, 0.2593], ["H", 0.8333, 0.5, 0.2593], ["H", 0.0, 0.8333, 0.2593], ["H", 1.0, 0.3333, 0.2593], ["O", 0.3768, 0.6735, 0.6408], ["Ti", 0.796, 0.158, 0.8261], ["O", 0.845, 0.0389, 0.6876], ["Ti", 0.8297, 0.6665, 0.7139], ["O", 0.9736, 0.6597, 0.6967], ["Ta", 0.3088, 0.3357, 0.672], ["O", 0.5539, 0.9111, 0.7703], ["O", 0.3111, 0.6601, 0.7781], ["O", 0.2866, 0.4073, 0.9156], ["O", 0.5777, 0.4867, 0.9144], ["O", 0.5588, 0.8088, 0.6947], ["O", 0.8828, 0.1987, 0.6409], ["Ti", 0.2604, 0.8824, 0.8345], ["O", 0.6207, 0.1054, 0.8162], ["O", 0.4592, 0.9858, 0.6434], ["O", 0.202, 0.7888, 0.8696], ["Ti", 0.4675, 0.248, 0.849], ["Ti", 0.7373, 0.8515, 0.6812], ["O", 0.7643, 0.7635, 0.9095], ["O", 0.1865, 0.9538, 0.6916], ["O", 0.1693, 0.8329, 0.957], ["O", 0.0832, 0.3577, 0.7827], ["O", 0.6646, 0.9769, 0.9134], ["O", 0.0152, 0.6093, 0.7752], ["O", 0.8015, 0.6858, 0.809], ["O", 0.7204, 0.4451, 0.7015], ["O", 0.8513, 0.3417, 0.8298], ["O", 0.8169, 0.5339, 0.8684], ["Ta", 0.8473, 0.7083, 0.8819], ["O", 0.3983, 0.34, 0.8697], ["O", 0.6453, 0.3354, 0.6432], ["O", 0.948, 0.103, 0.8243], ["O", 0.513, 0.3451, 0.75], ["O", 0.0355, 0.0309, 0.9611], ["O", 0.8195, 0.3159, 0.9121], ["Ta", 0.4324, 0.51, 0.8886], ["O", 0.151, 0.1849, 0.6907], ["O", 0.9422, 0.9322, 0.7878], ["O", 0.1764, 0.8505, 0.6429], ["O", 0.6965, 0.8339, 0.6441], ["O", 0.9037, 0.86, 0.7066], ["Ta", 0.1899, 0.8643, 0.9178], ["O", 0.3288, 0.168, 0.6454], ["O", 0.914, 0.8527, 0.8559], ["O", 0.5367, 0.3743, 0.8171], ["O", 0.7955, 0.668, 0.9613], ["O", 0.1957, 0.6066, 0.9109], ["Ti", 0.5047, 0.3572, 0.9446], ["O", 0.2087, 0.1982, 0.7895], ["Ti", 0.981, 0.1436, 0.6618], ["Ti", 0.4857, 0.7865, 0.799], ["Ti", 0.3706, 0.205, 0.7703], ["O", 0.4441, 0.1026, 0.7801], ["O", 0.4985, 0.6142, 0.8027], ["O", 0.6624, 0.2119, 0.7429], ["O", 0.2027, 0.0363, 0.9152], ["O", 0.394, 0.839, 0.8234], ["O", 0.2723, 0.1235, 0.7377], ["Ta", 0.8318, 0.1543, 0.9169], ["O", 0.9963, 0.0151, 0.6423], ["O", 0.0094, 0.1683, 0.9137], ["O", 0.815, 0.654, 0.7525], ["O", 0.0203, 0.108, 0.744], ["Ta", 0.0262, 0.1588, 0.7825], ["O", 0.6188, 0.6122, 0.8604], ["O", 0.3717, 0.8786, 0.9145], ["O", 0.4808, 0.4701, 0.644], ["O", 0.6114, 0.2658, 0.8687], ["O", 0.055, 0.4923, 0.9617], ["Ta", 0.3865, 0.6815, 0.6796], ["O", 0.6353, 0.8028, 0.9612], ["Ta", 0.6156, 0.5697, 0.8211], ["O", 0.1766, 0.3189, 0.6424], ["O", 0.4954, 0.6773, 0.9151], ["Ta", 0.6467, 0.4776, 0.6651], ["Ta", 0.8194, 0.3565, 0.8705], ["O", 0.5077, 0.5032, 0.9644], ["Ti", 0.6239, 0.0981, 0.7757], ["O", 0.6313, 0.3309, 0.9611], ["Ta", 0.206, 0.5066, 0.9414], ["Ti", 0.1848, 0.6048, 0.8686], ["Ti", 0.6598, 0.6669, 0.9409], ["Ta", 0.1317, 0.5453, 0.7899], ["O", 0.6823, 0.6505, 0.6905], ["O", 0.8293, 0.1579, 0.9572], ["O", 0.6781, 0.8666, 0.8203], ["Ti", 0.5807, 0.2839, 0.7208], ["O", 0.4663, 0.3489, 0.6903], ["O", 0.1485, 0.5894, 0.8279], ["O", 0.3341, 0.5699, 0.8653], ["O", 0.0354, 0.554, 0.6439], ["O", 0.3177, 0.494, 0.691], ["O", 0.5121, 0.9639, 0.9633], ["Ta", 0.0977, 0.0131, 0.7197], ["Ti", 0.0939, 0.6969, 0.6679], ["O", 0.0012, 0.7458, 0.9051], ["O", 0.4759, 0.1242, 0.6958], ["Ti", 0.8544, 0.9079, 0.8228], ["O", 0.3355, 0.0657, 0.8434], ["O", 0.1149, 0.8315, 0.8097], ["Ti", 0.1433, 0.1583, 0.9371], ["O", 0.8058, 0.1647, 0.8698], ["O", 0.8186, 0.1438, 0.7844], ["O", 0.0733, 0.8721, 0.7484], ["O", 0.1632, 0.3217, 0.9614], ["O", 0.3337, 0.2107, 0.9589], ["Ta", 0.5063, 0.8484, 0.9336], ["O", 0.3458, 0.6637, 0.9617], ["Ta", 0.9705, 0.761, 0.779], ["O", 0.0206, 0.4562, 0.874], ["O", 0.2564, 0.7336, 0.6887], ["O", 0.7908, 0.6191, 0.6426], ["Ta", 0.3497, 0.032, 0.6668]]}, "definitions": "The barrier for holes is the channel's valence edge less the insulator's, and that for electrons is the insulator's conduction edge less the channel's. By our own rule, the glass's valence edge passes over one filled level for every 20 anions, which in oxides usually puts it 0.2 to 0.7 eV under the highest, and with nitrogen can put it further. Its conduction edge passes over up to as many empty levels that are spread over fewer than ten atoms.", "notes_on_the_results": {"known_limit": "Against 12 measured cases on GaN and SiC, ten of this method's conduction edges were within about 0.8 eV, as often high as low. MgO's was about 3 eV too low, and that of an oxide of Al and Ti 1.5 eV too high. So a change in the barrier for electrons between insulators was no better than predicting none. "}, "run_times": ["r²SCAN and HSE06 on the channel's crystal (4 atoms): 11 s on 16 vCPUs (Intel Xeon).", "melt, quench and vibrations of the glass with PET-MAD, 6 runs (104 atoms): 1,567 to 2,513 s each on 4 vCPUs (AMD EPYC).", "r²SCAN relaxation of the glass in the DFT code, 6 runs (104 atoms): 155 to 322 s each on 16 vCPUs (AMD EPYC, Intel Xeon).", "levels of the glass in the DFT code, once with HSE06 and twice with dielectric-dependent PBE0, 6 runs (104 atoms): 269 to 443 s each on 16 vCPUs (AMD EPYC, Intel Xeon).", "melt and quench of the insulator on the channel with PET-MAD, 10 runs (281 atoms): 1,079 to 3,515 s each on 16 vCPUs (AMD EPYC).", "r²SCAN relaxation of the stack in the DFT code, 10 runs (371 atoms): 347 to 838 s each on 16 vCPUs (AMD EPYC, Intel Xeon)."]}